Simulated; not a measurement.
{"formula": "BaSrMgBi2", "space_group": "Cmc2_1", "property": "Seebeck coefficient against doping and temperature", "of": {"carriers": "holes"}, "method": {"name": "Boltzmann equation at a constant relaxation time, on HSE06's bands with spin–orbit coupling, as our own script fitted them to its levels and r²SCAN's", "program": "The DFT code and BoltzTraP2 26.3.1", "known_error": "In our tests on 16 doped crystals with gaps under 1 eV in r²SCAN, it missed 66 measured coefficients by 20 μV/K in the median, and nine in ten by under 70. Our checks add no k-points between the lines that a note describes, so a value can occasionally be off by several times what they show, above all where many bands cross near an edge, as in a supercell."}, "notes": ["The undoped values hang on the gap, and the coefficient above all on the assumption that electrons and holes have the same relaxation time. At 300 K they hold only for a perfect crystal, since a real one's defects can outnumber so few carriers.", "Each mass is that of one parabolic band with as many holes and the same conductivity or Seebeck coefficient. Those are of the holes alone, and count the undoped crystal's own among them.", "The values without an axis are for grains of all orientations side by side.", "While one sign of carrier conducts, the coefficient depends on how the relaxation time changes with energy, and not on its length. The second set of values has scattering in proportion to the density of states, which in doped crystals missed measurements by more, nearly always falling short, and sometimes had the wrong sign.", "Doping only moves the Fermi level in the static crystal's bands, which is crude at 10²¹ per cm³. Phonon drag and polarons are left out, and whether the crystal can be so doped or so heated isn't calculated.", "The remaining notes are on the crystal's structure and ground state.", "The ground state's two gaps alone don't show whether spin–orbit coupling has inverted the bands.", "Without spin–orbit coupling, the gap in r²SCAN+rVV10 of a compound of Pb, Bi or Po can be far wider than the real one, as it is in PbTe and Bi₂Te₃.", "With spin–orbit coupling a gap in r²SCAN+rVV10 is usually too narrow, unless the bands are inverted, so it needn't be nearer the real one than the gap without."], "structure": {"cell": {"a": 4.951, "b": 18.918, "c": 7.881}, "sites": [["Ba", "4a", 0, 0.201, 0], ["Sr", "4a", 0, 0.0228, 0.3029], ["Mg", "4a", 0, 0.4067, 0.1404], ["Bi", "4a", 0, 0.1667, 0.5471], ["Bi", "4a", 0, 0.4382, 0.5183]], "relaxed_in": "r²SCAN+rVV10", "starting_structure": "a guess, made by putting other elements into another crystal's structure, and relaxing or resizing it with learned potentials"}, "values": {"net_doping_per_cm3": [1e+18, 1e+19, 1e+20, 1e+21], "seebeck_coefficient_microvolt_per_K": {"300 K": [307, 142, 62, null], "600 K": [217, 246, 115, null], "900 K": [6, 216, 159, null]}, "seebeck_coefficient_with_scattering_by_density_of_states_microvolt_per_K": {"300 K": [null, null, 19, null], "600 K": [199, 153, 41, null], "900 K": [null, 140, 70, null]}, "seebeck_coefficient_by_axis_microvolt_per_K": {"a": {"300 K": [null, 177, 71, null], "600 K": [null, 275, 129, null], "900 K": [-145, 143, 172, null]}, "b": {"300 K": [null, null, 67, null], "600 K": [null, null, 118, null], "900 K": [135, 265, 160, null]}, "c": {"300 K": [296, 127, 51, null], "600 K": [319, 224, 102, null], "900 K": [167, 252, 146, null]}}, "conductivity_over_relaxation_time_1e18_per_ohm_m_s": {"300 K": [0.12, 1.0, 7.0, null], "600 K": [0.15, 0.85, 6.6, null], "900 K": [0.61, 0.91, 6.1, null]}, "conductivity_over_relaxation_time_by_axis_1e18_per_ohm_m_s": {"a": {"300 K": [null, 0.7, 7.3, null], "600 K": [0.16, 0.71, 6.9, null], "900 K": [0.91, 0.99, 6.4, null]}, "b": {"300 K": [null, null, 5.4, null], "600 K": [null, null, 5.0, null], "900 K": [0.34, 0.62, 4.5, null]}, "c": {"300 K": [0.22, 1.7, 8.3, null], "600 K": [0.2, 1.3, 7.9, null], "900 K": [0.58, 1.1, 7.2, null]}}, "undoped_seebeck_coefficient_microvolt_per_K": {"300 K": null, "600 K": -22, "900 K": -35}, "undoped_seebeck_coefficient_with_scattering_by_density_of_states_microvolt_per_K": {"300 K": null, "600 K": null, "900 K": null}, "undoped_seebeck_coefficient_by_axis_microvolt_per_K": {"a": {"300 K": -401, "600 K": -235, "900 K": -179}, "b": {"300 K": null, "600 K": null, "900 K": 99}, "c": {"300 K": 445, "600 K": 217, "900 K": 137}}, "undoped_conductivity_over_relaxation_time_1e18_per_ohm_m_s": {"300 K": 0.002, "600 K": 0.12, "900 K": 0.61}, "undoped_conductivity_over_relaxation_time_by_axis_1e18_per_ohm_m_s": {"a": {"300 K": 0.0025, "600 K": 0.17, "900 K": 0.96}, "b": {"300 K": null, "600 K": 0.065, "900 K": 0.33}, "c": {"300 K": 0.0024, "600 K": 0.12, "900 K": 0.55}}, "undoped_carriers_of_each_sign_per_cm3": {"300 K": 8900000000000000.0, "600 K": 6.5e+17, "900 K": 3.8e+18}, "fermi_level_below_the_valence_band_top_eV": {"300 K": [-0.03, 0.05, 0.21, null], "600 K": [-0.11, 0.0, 0.19, null], "900 K": [-0.14, -0.06, 0.15, null]}, "conductivity_mass_in_electron_masses": {"300 K": [0.23, 0.27, 0.4, null], "600 K": [0.31, 0.33, 0.43, null], "900 K": [0.39, 0.4, 0.47, null]}, "seebeck_mass_in_electron_masses": {"300 K": [0.23, 0.26, 0.46, null], "600 K": [0.32, 0.34, 0.46, null], "900 K": [null, 0.41, 0.48, null]}, "highest_power_factor_over_relaxation_time_1e10_W_per_m_K2_s": {"300 K": 2.7, "600 K": 8.9, "900 K": 16}, "doping_at_that_power_factor_per_cm3": {"300 K": 9e+19, "600 K": 1e+20, "900 K": 2e+20}, "seebeck_coefficient_at_that_power_factor_microvolt_per_K": {"300 K": 66, "600 K": 107, "900 K": 129}, "with_a_coefficient_of_at_least_100_microvolt_per_K": {"highest_power_factor_over_relaxation_time_1e10_W_per_m_K2_s": {"300 K": 2.3}, "doping_at_that_power_factor_per_cm3": {"300 K": 3e+19}, "seebeck_coefficient_at_that_power_factor_microvolt_per_K": {"300 K": 100}}, "gap_of_these_bands_eV": 0.32}, "ground_state": {"method": "r²SCAN+rVV10", "program": "dft", "energy_above_hull_meV_per_atom": 0, "magnetic_order": "none"}, "notes_on_the_results": {"notes": ["The bands are r²SCAN's, corrected by a fit to HSE06's own levels at 42 k-points. Near the edges the fit misses a point that is left out of it by about 6 meV, on average.", "The bands have a gap of 0.32 eV, against a gap of 0.27 eV in r²SCAN with spin–orbit coupling.", "Within 0.3 eV of their top, the valence bands have maxima at a point near k = (0, 0.1, 0) (2 valleys, in one spin–orbit branch) and at Γ (one valley, 0.14 eV lower). Here k is in the reciprocal axes of the conventional cell. Valleys with a barrier of under 15 meV between them count as one. Where the coupling parts the spins, a valley that is named for a point may lie beside it. Where two bands cross, the interpolation can make the crossing look like a valley.", "The sums count the calculated bands' states within 1.2 eV of the band edges, with BoltzTraP2's limit on the Fermi function's argument (fd._FD_XMAX) set to 60. For the second set, our script finds the mean squared velocity at each energy in bins of 0.005 meV, on up to eight randomly shifted k-meshes.", "BoltzTraP2 interpolated the bands from 397 k-points that symmetry leaves distinct, and misses further points near the edges by about 1 meV. The crystal's lattice planes lie up to 9.5 Å apart, so each k-point near a band edge was put on a line of 12 across the zone, at right angles to those planes. As a check, the sums were repeated with lines of half as many, and with a Fourier series that is smoother from one line to the next, each time with other random shifts. That changes the given tables of Seebeck coefficients and conductivities by 5% or less, with a coefficient's size taken as at least 86 μV/K and at most 500. Any that it changes by over 5%, or doesn't give, is null, as is an axis's coefficient wherever its conductivity is. So is any mass or power factor that rests on one, or itself changes by over 10%, or whose best doping isn't settled. A Seebeck mass is also null where the coefficient is under 10 μV/K in size.", "The undoped crystal's own electrons and holes change the coefficient by 10 μV/K or more up to 10¹⁸ per cm³ at 600 K and up to 10¹⁹ at 900 K, and the second set's often at heavier doping and lower temperature too. Those values hang on the gap, and on giving electrons and holes the same relaxation time.", "A Seebeck coefficient is also null where the Fermi level would lie over 0.5 eV beyond the gap, which wasn't calculated.", "The highest power factor is sought among the dopings of 10¹⁷ to 10²¹ per cm³ that give the coefficient the carriers' own sign, and leave the Fermi level within 0.5 eV of the gap. At 300 K its coefficient is under 100 μV/K in size, so the carriers' own conduction of heat would leave a poor thermoelectric."]}, "run_times": {"this_property": ["r²SCAN single point, 2 runs (10 atoms): 12 s (36 k-points) and 25 s (135 k-points) on 4 vCPUs (AMD EPYC).", "r²SCAN single point with band energies (10 atoms, 60 k-points, bands at 103 k-points): 20 s on 16 vCPUs (AMD EPYC).", "r²SCAN single point with band energies (10 atoms, 60 k-points, bands at 24 k-points): 30 s on 4 vCPUs (AMD EPYC).", "r²SCAN+SOC single point with band energies, 7 runs (10 atoms, 48 k-points): from 17 s (bands at 5 k-points) to 1.7 min (bands at 92 k-points) on 16 vCPUs (AMD EPYC), summing to 4.6 min.", "Gaussian-process model of a hybrid's correction to the bands, 3 runs: 1 to 2 s each on 4 vCPUs, summing to 5 s.", "HSE06+SOC single point with band energies, 4 runs (10 atoms, 36 k-points, light settings): from 2.6 min to 2.9 min (both of those: bands at 9 k-points) on 32 vCPUs (AMD EPYC), summing to 11 min.", "r²SCAN+SOC single point with band energies, 2 runs (10 atoms, 48 k-points, bands at 108 k-points): 1.8 to 2.2 min each on 16 vCPUs (Intel Xeon).", "BoltzTraP2, band interpolation and Boltzmann transport, 3 runs (10 atoms, 14 bands): from 14 s (397 irreducible k-points) to 29 s (333 irreducible k-points) on 4 vCPUs (AMD EPYC), summing to 71 s.", "BoltzTraP2, band interpolation and search for valleys (10 atoms, 14 bands, 187 irreducible k-points): 9 s on 4 vCPUs (AMD EPYC).", "Together these used 8.4 vCPU-hours."]}}